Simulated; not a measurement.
{"title": "On β-ZrF₄(100), one Zr atom takes 2 hfac in exchange for the surface's halide", "sort": "ligand exchange", "process": "A model of a step in thermal atomic layer etching. Materials and reagents are varied systematically, so this pair needn't be a known or workable etch.", "surface": "β-ZrF₄(100). The reacting atom is one of the top Zr atoms, chosen for its low coordination. It starts with 6 F as neighbours, of which 1 F is terminal.", "notation": "Each energy is that of its equation's right side less the left, so it's negative where energy is released. What isn't in square brackets is a gas. hfac is hexafluoroacetylacetonate.", "series": [{"series": "On fluorides and fluorinated surfaces, a metal atom takes 2 hfac in exchange for the surface's halide", "what_changes": "the surface", "here": "β-ZrF₄(100)"}, {"series": "On surfaces of ZrF₄, a metal atom takes 2 hfac in exchange for the surface's halide", "what_changes": "the face or the site", "here": "β-ZrF₄(100)"}, {"series": "On β-ZrF₄(100), one Zr atom takes 2 of an anionic ligand in exchange for the surface's halide", "what_changes": "the ligand", "here": "hfac"}, {"series": "On β-ZrF₄(100), one Zr atom takes one hfac after another", "what_changes": "their number", "here": 2}], "method": {"slab": "The slab was cut from the crystal, at r²SCAN+rVV10's lattice, as a stoichiometric and nonpolar one whose ending the learned potential PET-MAD chose. Both its sides were relaxed in r²SCAN+rVV10 before its lowest atoms were held. For this record DFT relaxed all but the 54 held atoms of the slab's 160 (Zr₃₂F₁₂₈), in a periodic cell of 12.59 by 12.59 Å at 75° (1.54 nm²) that is 32.5 Å high.", "dft": "Plane-wave PAW DFT in our DFT code, with a cutoff of 570 eV (around which the plane waves fade out), the Γ point alone, Gaussian smearing of 0.02 eV and a dipole correction. Each gas is one molecule in a box, at the same cutoff. Structures were converged on r²SCAN+rVV10's own forces, to 0.03 eV/Å unless a doubt says otherwise, by our optimiser, in which a learned potential only chooses the next point. Each energy is then a single point with a search for lower electronic states, magnetic ones included. The values in HSE06-D3(BJ), rev-vdW-DF2, RPBE and ωB97M-V are such single points on r²SCAN+rVV10's structures, and not those methods' own minima or saddles. RPBE has no dispersion term, so can put a state that dispersion binds, as it does a large adsorbed molecule, far too high.", "search": "Each changed surface was searched with the potential PET-MAD-S 1.6, learned from r²SCAN without spin, with D3(BJ) added, in 144 to 480 relaxations from random starts, short hot dynamics, ligands placed anew and hops of anions. Only forms in which every ligand is whole and bonded to the reacting atom, and no other metal atom has moved by over 1.6 Å, were counted. Those counts include a deeper search, from new starts and with more moves of anions, for the surface with 2 hfac on its Zr atom and 2 F fewer and the surface without its Zr atom and 4 F. For the surface with 2 hfac on its Zr atom and 2 F fewer, DFT also relaxed a form that was found from another start, or on the matching slab of Hf. The vacancy was also searched without the limit on moves, which gained 0.1 eV at most. Molecules' shapes and spins were searched with the learned potential OrbMol-v2. DFT relaxed the lowest one or few of each, and its own lowest is given. A lower form may exist.", "crystal": "The bulk crystal is ZrF₄ in the space group C2/c, relaxed in r²SCAN+rVV10, with a 3×3×4 mesh of k-points."}, "known_errors": ["This sort missed our check against the temperatures at which chlorosilanes and TiCl₄ begin to etch fluoride powders, which tests only an order. Over 17 cases, the energy of an atom's whole removal from one flat face in r²SCAN+rVV10 put 28 of 38 like pairs (74%) in the measured order, where the mark was 75% and chance gives 50%. Those cases rest on seven slabs, and no other ligand or sort of surface was tested.", "A search with twice the effort and another seed led DFT to a form of one of the changed surfaces over 0.1 eV lower in 11 of 46 repeated cases (by up to 1.33 eV). Those repeats were made without any deeper search. On halides, slabs with 1.5 to 2.1 times the atoms changed 12 cases' energies by 0.076 eV on average (2.1% of their mean size), and by at most 0.22. VASP, on the same structures and where it found the same total moments, changed 26 cases' energies by 0.035 eV on average (1.3% of their mean size), and by at most 0.18. A finer k-mesh changed 24 cases' energies by 0.007 eV on average (0.2% of their mean size), and by at most 0.08.", "With two or more ligands on the atom, one search alone can miss a far lower form. ", "Molecules and crystals passed our check of the changes between like cases, against measured or tabulated enthalpies, which include the vibrations that these energies lack. r²SCAN+rVV10's mean errors, with their shares of the enthalpies' mean size, were 0.17 eV (5%) for 19 sublimations of halides, 0.10 eV (9%) for 13 gaseous dimers and adducts, 0.31 eV (33%) for 9 gas reactions that each exchange two to four F for Cl (half of it from InF₃ alone) and 0.33 eV (35%) for 4 reactions that form gaseous acetylacetonates. In the first two groups its values mostly lie above the enthalpies. On r²SCAN+rVV10's structures the four shares were 4, 8, 50 and 52% in HSE06-D3(BJ); 11, 10, 39 and 46% in rev-vdW-DF2; 43, 42, 41 and 53% in RPBE; 4, 5, 35 and 24% in ωB97M-V.", "Energies are electronic ones, extrapolated to no smearing, with no zero-point, thermal or entropy terms and no spin–orbit coupling. They hold for this slab and coverage, and the slab's size wasn't varied for this case.", "These are differences between minima. No barrier was calculated, nor any decomposition of the ligands, and each gas is the one written molecule, though some would condense or form larger ones."], "values": [{"quantity": "energy to take up the last ligand from its acid", "definition": "[the surface with 1 hfac on its Zr atom and 1 F fewer] + Hhfac → [the surface with 2 hfac on its Zr atom and 2 F fewer] + HF", "eV": {"r²SCAN+rVV10": -0.03, "HSE06-D3(BJ)": 0.17, "rev-vdW-DF2": 0.23, "RPBE": 1.46, "ωB97M-V": -0.09}, "agreement": "The 4 methods with dispersion disagree on the sign, and span 0.32 eV."}, {"quantity": "energy for the atom to leave with its ligands", "definition": "[the surface with 2 hfac on its Zr atom and 2 F fewer] → [the surface without its Zr atom and 4 F] + ZrF₂(hfac)₂", "eV": {"r²SCAN+rVV10": 3.77, "HSE06-D3(BJ)": 3.16, "rev-vdW-DF2": 2.52, "RPBE": -1.02, "ωB97M-V": 3.81}, "agreement": "The 4 methods with dispersion agree on the sign, and span 1.29 eV, or 34% of r²SCAN+rVV10's value. RPBE, without dispersion, has the opposite sign to r²SCAN+rVV10."}, {"quantity": "energy for the atom to leave as its plain halide", "definition": "[the starting surface] → [the surface without its Zr atom and 4 F] + ZrF₄", "eV": {"r²SCAN+rVV10": 3.45, "HSE06-D3(BJ)": 3.1, "rev-vdW-DF2": 2.56, "RPBE": 0.65, "ωB97M-V": 3.49}, "agreement": "The 4 methods with dispersion agree on the sign, and span 0.93 eV, or 27% of r²SCAN+rVV10's value. RPBE, without dispersion, has the same sign as r²SCAN+rVV10."}, {"quantity": "energy of the whole removal from this site", "definition": "[the starting surface] + 2 Hhfac → [the surface without its Zr atom and 4 F] + ZrF₂(hfac)₂ + 2 HF", "eV": {"r²SCAN+rVV10": 3.03, "HSE06-D3(BJ)": 2.75, "rev-vdW-DF2": 2.35, "RPBE": 1.07, "ωB97M-V": 2.98}, "agreement": "The 4 methods with dispersion agree on the sign, and span 0.68 eV, or 22% of r²SCAN+rVV10's value. RPBE, without dispersion, has the same sign as r²SCAN+rVV10."}, {"quantity": "energy of the whole removal from the bulk crystal", "definition": "[one Zr atom's share of the bulk crystal] + 2 Hhfac → ZrF₂(hfac)₂ + 2 HF", "eV": {"r²SCAN+rVV10": 2.17, "HSE06-D3(BJ)": 1.94, "rev-vdW-DF2": 1.68, "RPBE": 0.8, "ωB97M-V": 2.11}, "agreement": "The 4 methods with dispersion agree on the sign, and span 0.49 eV, or 23% of r²SCAN+rVV10's value. RPBE, without dispersion, has the same sign as r²SCAN+rVV10."}], "states": {"about": "All of these are r²SCAN+rVV10's, unless a key names another method. An atom's number is its place in the cell, and a bonded neighbour is any atom within about 1.3 times the sum of the covalent radii. A slab's gap and edges are those of the whole thin slab at its k-points, surface states and underside included, so they aren't the material's own. Where a molecule has no bound empty level, its LUMO is a state of its box. The dipole is the whole cell's, and is positive where its positive end is on top. Numbers differ from state to state. Positions are those of the reacting atom, its ligands and their bonded neighbours, or of the atoms around a vacancy, with the vacuum along +z.", "each": [{"state": "the starting surface", "formula": "Zr₃₂F₁₂₈", "bonded_neighbours_Å": {"Zr25": "F143 1.87, F133 2.02, F110 2.03, F119 2.04, F124 2.05, F116 2.12"}, "bonds_that_tie_it_to_the_surface_Å": {"Zr25": [2.02, 2.03, 2.04, 2.05, 2.12]}, "bader_charges_e": {"Zr25": 2.88}, "gap_eV": {"r²SCAN+rVV10": 5.56, "HSE06-D3(BJ)": 7.06}, "band_edges_from_the_vacuum_eV": {"r²SCAN+rVV10": {"highest_filled": -10.82, "lowest_empty": -5.26}, "HSE06-D3(BJ)": {"highest_filled": -11.98, "lowest_empty": -4.92}}, "dipole_e_Å": 0.01, "positions_Å": "Zr25 15.18 11.83 17.91; F110 17.09 11.22 18.23; F116 15.98 12.85 16.23; F119 13.26 11.81 17.20; F124 15.23 10.32 16.52; F133 14.82 13.74 18.44; F143 14.66 11.03 19.52"}, {"state": "the surface with 1 hfac on its Zr atom and 1 F fewer", "formula": "Zr₃₂C₅HO₂F₁₃₃", "other_starts_relaxed_by_dft_lie_higher_by_eV": [0.25, 0.33, 0.42], "bonded_neighbours_Å": {"Zr25": "F119 2.04, F142 2.05, F110 2.07, F116 2.07, F124 2.10, O160 2.10, O172 2.11"}, "bonds_that_tie_it_to_the_surface_Å": {"Zr25": [2.04, 2.05, 2.07, 2.07, 2.1]}, "ligands'_bonds_to_metal_atoms_Å": ["hfac: O160–Zr25 2.10, O172–Zr25 2.11"], "rise_from_its_starting_place_Å": 0.01, "bader_charges_e": {"Zr25": 2.87, "O160": -1.2, "O172": -1.21, "sum over the ligands": -0.6}, "gap_eV": {"r²SCAN+rVV10": 3.57, "HSE06-D3(BJ)": 4.41}, "dipole_e_Å": 0.48}, {"state": "the surface with 2 hfac on its Zr atom and 2 F fewer", "formula": "Zr₃₂C₁₀H₂O₄F₁₃₈", "other_starts_relaxed_by_dft_lie_higher_by_eV": [0.19, 0.21, 0.38, 0.38], "bonded_neighbours_Å": {"Zr25": "F118 2.08, F142 2.10, F132 2.13, F115 2.14, F123 2.16, O159 2.14, O171 2.17, O185 2.21"}, "bonds_that_tie_it_to_the_surface_Å": {"Zr25": [2.08, 2.1, 2.13, 2.14, 2.16]}, "ligands'_bonds_to_metal_atoms_Å": ["hfac: O159–Zr25 2.14, O171–Zr25 2.17", "hfac: O173–Zr24 2.05, O185–Zr25 2.21"], "rise_from_its_starting_place_Å": 0.13, "bader_charges_e": {"Zr25": 2.89, "O159": -1.2, "O171": -1.21, "O173": -1.25, "O185": -1.22, "sum over the ligands": -1.3}, "gap_eV": {"r²SCAN+rVV10": 2.97, "HSE06-D3(BJ)": 3.79}, "band_edges_from_the_vacuum_eV": {"r²SCAN+rVV10": {"highest_filled": -7.77, "lowest_empty": -4.8}, "HSE06-D3(BJ)": {"highest_filled": -8.29, "lowest_empty": -4.5}}, "dipole_e_Å": 0.78, "positions_Å": "Zr24 13.78 15.74 17.82; Zr25 15.17 11.88 18.04; F115 16.08 12.91 16.39; F118 13.26 11.50 17.28; F123 15.32 10.46 16.42; F132 14.15 13.72 17.74; F142 17.10 11.05 18.19; O159 14.87 10.00 19.03; C160 14.34 9.59 20.10; C161 14.74 8.18 20.53; F162 15.90 8.26 21.20; F163 13.84 7.63 21.35; F164 14.91 7.38 19.49; C165 13.53 10.33 20.94; C166 13.43 11.70 20.72; C167 12.64 12.59 21.69; F168 11.85 13.43 21.04; F169 13.53 13.31 22.41; F170 11.91 11.87 22.55; O171 14.02 12.34 19.81; H172 13.05 9.87 21.79; O173 14.94 15.84 19.50; C174 15.49 15.77 20.64; C175 15.05 16.86 21.64; F176 16.04 17.20 22.46; F177 14.61 17.94 21.02; F178 14.04 16.36 22.39; C179 16.33 14.79 21.10; C180 16.59 13.60 20.41; C181 17.25 12.45 21.22; F182 18.54 12.38 20.94; F183 17.11 12.63 22.54; F184 16.67 11.28 20.90; O185 16.32 13.35 19.21; H186 16.69 14.87 22.11"}, {"state": "Hhfac", "formula": "C₅H₂O₂F₆", "bonded_neighbours_Å": {"H1": "O14 1.01"}, "bader_charges_e": {"H1": 0.65, "O14": -1.16}}, {"state": "HF", "formula": "HF", "bonded_neighbours_Å": {"H1": "F2 0.92"}, "bader_charges_e": {"H1": 0.72, "F2": -0.72}}, {"state": "the surface without its Zr atom and 4 F", "formula": "Zr₃₁F₁₂₄", "other_starts_relaxed_by_dft_lie_higher_by_eV": [0.0, 0.06, 0.11, 0.2], "bonded_neighbours_Å": {"F121": "Zr27 1.91", "F129": "Zr24 1.89", "F109": "Zr21 1.89", "Zr24": "F139 1.89, F129 1.89, F114 2.02, F115 2.12, F140 2.15, F120 2.17", "Zr21": "F109 1.89, F137 1.89, F138 2.05, F110 2.08, F112 2.13, F124 2.15", "Zr23": "F144 1.86, F111 2.04, F113 2.07, F116 2.07, F132 2.08, F123 2.09", "Zr26": "F89 2.03, F69 2.04, F120 2.05, F91 2.05, F67 2.09, F131 2.10, F128 2.11", "F116": "Zr23 2.07, Zr7 2.21"}, "gap_eV": {"r²SCAN+rVV10": 5.34, "HSE06-D3(BJ)": 6.87}, "dipole_e_Å": -0.05, "positions_Å": "Zr21 18.72 9.60 18.00; Zr23 11.12 11.19 16.97; Zr24 13.94 15.61 17.89; Zr26 16.74 14.57 15.05; F109 17.22 10.01 19.06; F116 12.07 10.85 15.17; F121 15.20 10.43 16.27; F129 13.27 13.93 18.42"}, {"state": "ZrF₂(hfac)₂", "formula": "ZrC₁₀H₂O₄F₁₄", "bonded_neighbours_Å": {"Zr1": "F3 1.90, F2 1.90, O16 2.12, O18 2.12, O4 2.22, O30 2.22"}, "bader_charges_e": {"Zr1": 2.78, "F2": -0.69, "F3": -0.69, "O4": -1.22, "O16": -1.22, "O18": -1.22, "O30": -1.22}, "homo_lumo_gap_eV": {"r²SCAN+rVV10": 3.31, "HSE06-D3(BJ)": 4.14}, "positions_Å": "Zr1 11.01 10.94 8.13; F2 10.39 11.40 6.39; F3 12.82 10.41 7.86; O4 8.96 11.22 8.95; C5 8.18 10.42 9.53; C6 7.02 11.11 10.26; F7 7.51 11.89 11.23; F8 6.18 10.23 10.82; F9 6.33 11.87 9.41; C10 8.29 9.03 9.57; C11 9.33 8.39 8.90; C12 9.39 6.86 8.86; F13 9.35 6.44 7.59; F14 8.37 6.30 9.52; F15 10.53 6.44 9.41; O16 10.29 8.95 8.29; H17 7.55 8.44 10.07; O18 11.27 12.94 8.75; C19 11.21 13.55 9.86; C20 11.26 15.08 9.71; F21 10.25 15.50 8.96; F22 12.41 15.44 9.12; F23 11.19 15.70 10.90; C24 11.11 12.98 11.11; C25 11.15 11.59 11.25; C26 11.05 10.97 12.66; F27 10.99 11.89 13.62; F28 12.10 10.18 12.89; F29 9.94 10.22 12.72; O30 11.26 10.75 10.33; H31 11.04 13.61 11.98"}, {"state": "ZrF₄", "formula": "ZrF₄", "bonded_neighbours_Å": {"Zr1": "F5 1.90, F3 1.90, F2 1.90, F4 1.90"}, "bader_charges_e": {"Zr1": 2.75, "F5": -0.69}}]}, "run_times": ["r²SCAN+rVV10 relaxation in our DFT code, with the learned potential PET-MAD choosing the steps, 20 runs (155 to 186 atoms): 52 to 238 s each on 16 vCPUs (AMD EPYC, Intel Xeon).", "r²SCAN+rVV10 single point in our DFT code, with a search for lower electronic states, 20 runs (155 to 186 atoms): 105 to 693 s each on 16 vCPUs (AMD EPYC, AMD EPYC 9755).", "search for low forms with the learned potential PET-MAD and D3(BJ), 4 runs (155 to 186 atoms): 2,077 to 3,567 s each on 16 vCPUs (AMD EPYC, Intel Xeon).", "search for low forms with the learned potential PET-MAD and D3(BJ), 4 runs (155 to 186 atoms): 2,904 to 3,748 s each on 32 vCPUs (AMD EPYC, Intel Xeon).", "rev-vdW-DF2 single point in our DFT code, with a search for lower electronic states, 5 runs (155 to 186 atoms): 51 to 129 s each on 16 vCPUs (AMD EPYC, Intel Xeon).", "RPBE single point in our DFT code, with a search for lower electronic states, 5 runs (155 to 186 atoms): 42 to 112 s each on 16 vCPUs (AMD EPYC, Intel Xeon).", "HSE06-D3(BJ) single point in our DFT code, with a search for lower electronic states, 3 runs (155 to 173 atoms): 21 to 27 s each on one H200.", "ωB97M-V single point in our DFT code, with a search for lower electronic states, 2 runs (160 to 173 atoms): 59 to 81 s each on one H200.", "HSE06-D3(BJ) single point in our DFT code, with a search for lower electronic states, 2 runs (155 to 186 atoms): 22 to 27 s each on one H100.", "ωB97M-V single point in our DFT code, with a search for lower electronic states, 3 runs (155 to 186 atoms): 62 to 78 s each on one H100.", "search for a molecule's low forms with the learned potential OrbMol-v2, 4 runs (2 to 31 atoms): 13 to 507 s each on 8 vCPUs (AMD EPYC, Intel Xeon).", "r²SCAN+rVV10 relaxation of a molecule in our DFT code, with the learned potential OrbMol-v2 choosing the steps, 4 runs (2 to 31 atoms): 12 to 50 s each on 16 vCPUs (AMD EPYC).", "r²SCAN+rVV10 single point of a molecule in our DFT code, with a search for lower electronic states, 2 runs (15 to 31 atoms): 29 to 82 s each on 16 vCPUs (AMD EPYC).", "rev-vdW-DF2 single point of a molecule in our DFT code, with a search for lower electronic states, 2 runs (15 to 31 atoms): 20 to 40 s each on 16 vCPUs (AMD EPYC).", "RPBE single point of a molecule in our DFT code, with a search for lower electronic states, 2 runs (15 to 31 atoms): 13 to 26 s each on 16 vCPUs (AMD EPYC).", "HSE06-D3(BJ) single point of a molecule in our DFT code, with a search for lower electronic states, 2 runs (5 to 15 atoms): 12 to 19 s each on one H200.", "ωB97M-V single point of a molecule in our DFT code, with a search for lower electronic states, 2 runs (5 to 15 atoms): 14 to 22 s each on one H200.", "r²SCAN+rVV10 single point of a molecule in our DFT code, with a search for lower electronic states, 2 runs (2 to 5 atoms): 32 to 44 s each on 8 vCPUs (AMD EPYC).", "rev-vdW-DF2 single point of a molecule in our DFT code, with a search for lower electronic states, 2 runs (2 to 5 atoms): 18 to 20 s each on 8 vCPUs (AMD EPYC).", "RPBE single point of a molecule in our DFT code, with a search for lower electronic states, 2 runs (2 to 5 atoms): 9 to 12 s each on 8 vCPUs (AMD EPYC).", "HSE06-D3(BJ) single point of a molecule in our DFT code, with a search for lower electronic states (2 atoms): 19 s on 8 vCPUs (AMD EPYC).", "ωB97M-V single point of a molecule in our DFT code, with a search for lower electronic states (2 atoms): 66 s on 8 vCPUs (AMD EPYC).", "HSE06-D3(BJ) single point of a molecule in our DFT code, with a search for lower electronic states (31 atoms): 16 s on one H100.", "ωB97M-V single point of a molecule in our DFT code, with a search for lower electronic states (31 atoms): 42 s on one H100.", "r²SCAN+rVV10 single point of the bulk crystal in our DFT code, with a search for lower electronic states (30 atoms): 18 s on 16 vCPUs (AMD EPYC).", "rev-vdW-DF2 single point of the bulk crystal in our DFT code, with a search for lower electronic states (30 atoms): 11 s on 16 vCPUs (AMD EPYC).", "RPBE single point of the bulk crystal in our DFT code, with a search for lower electronic states (30 atoms): 10 s on 16 vCPUs (AMD EPYC).", "HSE06-D3(BJ) single point of the bulk crystal in our DFT code, with a search for lower electronic states (30 atoms): 23 s on one H200.", "ωB97M-V single point of the bulk crystal in our DFT code, with a search for lower electronic states (30 atoms): 36 s on one H200."]}